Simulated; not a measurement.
{"formula": "BaY2Si3O10", "space_group": "P2_1/m", "property": "Seebeck coefficient against doping and temperature", "of": {"carriers": "holes"}, "method": {"name": "Boltzmann equation at a constant relaxation time, on HSE06's bands with spin–orbit coupling, as our own script fitted them to its levels and r²SCAN's", "program": "The DFT code and BoltzTraP2 26.3.1", "known_error": "In our only tests with gaps over 1 eV in r²SCAN, on three oxides and TiCoSb, whose gaps reach 2.2 eV, it fell short of all 14 measured coefficients, typically by a third. Our checks add no k-points between the lines that a note describes, so a value can occasionally be off by several times what they show, above all where many bands cross near an edge, as in a supercell."}, "notes": ["Each mass is that of one parabolic band with as many holes and the same conductivity or Seebeck coefficient.", "The values without an axis are for grains of all orientations side by side. In so low a symmetry the axes are the conductivity's principal ones, which are found anew at each doping and temperature.", "While one sign of carrier conducts, the coefficient depends on how the relaxation time changes with energy, and not on its length. The second set of values has scattering in proportion to the density of states, which in doped crystals missed measurements by more, nearly always falling short, and sometimes had the wrong sign.", "Doping only moves the Fermi level in the static crystal's bands, which is crude at 10²¹ per cm³. Phonon drag and polarons are left out, and whether the crystal can be so doped or so heated isn't calculated.", "The remaining notes are on the crystal's structure and ground state.", "The gap in r²SCAN is typically 20 to 30% too narrow, by our tests."], "caution": "Some of these results are doubtful; see the notes after them.", "structure": {"cell": {"a": 5.414, "b": 12.2, "c": 6.867, "beta": 106.5}, "sites": [["Ba", "2e", 0.2381, 0.25, 0.4827], ["Y", "4f", 0.1581, 0.599, 0.1842], ["Si", "2e", 0.418, 0.25, 0.0119], ["Si", "4f", 0.3045, 0.5615, 0.7135], ["O", "2e", 0.1249, 0.25, 0.8656], ["O", "2e", 0.6281, 0.25, 0.8858], ["O", "4f", 0.1032, 0.5506, 0.8514], ["O", "4f", 0.1637, 0.6229, 0.5033], ["O", "4f", 0.4326, 0.0547, 0.6903], ["O", "4f", 0.4523, 0.1428, 0.1613]], "relaxed_in": "r²SCAN", "starting_structure": "a measured one from the Crystallography Open Database"}, "values": {"net_doping_per_cm3": [1e+18, 1e+19, 1e+20, 1e+21], "seebeck_coefficient_microvolt_per_K": {"300 K": [726, 527, 330, 136], "600 K": [789, 590, 392, 195], "900 K": [827, 628, 430, 232]}, "seebeck_coefficient_with_scattering_by_density_of_states_microvolt_per_K": {"300 K": [686, 487, 290, 100], "600 K": [758, 559, 361, 164], "900 K": [809, 610, 412, 217]}, "seebeck_coefficient_by_axis_microvolt_per_K": {"best conducting": {"300 K": [725, 527, 328, null], "600 K": [null, null, null, null], "900 K": [null, null, null, null]}, "second": {"300 K": [713, 515, 317, 128], "600 K": [783, 585, 386, 191], "900 K": [823, 624, 426, 229]}, "third": {"300 K": [754, 555, 357, 160], "600 K": [806, 608, 409, 210], "900 K": [834, 636, 437, 237]}}, "conductivity_over_relaxation_time_1e18_per_ohm_m_s": {"300 K": [0.0046, 0.046, 0.46, 3.9], "600 K": [0.0026, 0.026, 0.26, 2.3], "900 K": [0.0017, 0.017, 0.17, 1.6]}, "conductivity_over_relaxation_time_by_axis_1e18_per_ohm_m_s": {"best conducting": {"300 K": [0.0068, 0.068, 0.67, null], "600 K": [null, null, null, null], "900 K": [null, null, null, null]}, "second": {"300 K": [0.0047, 0.047, 0.46, 3.7], "600 K": [0.0025, 0.025, 0.24, 2.1], "900 K": [0.0016, 0.016, 0.16, 1.5]}, "third": {"300 K": [0.0023, 0.023, 0.23, 2.2], "600 K": [0.0016, 0.016, 0.16, 1.4], "900 K": [0.0011, 0.011, 0.11, 1.0]}}, "fermi_level_below_the_valence_band_top_eV": {"300 K": [-0.16, -0.11, -0.04, 0.03], "600 K": [-0.39, -0.27, -0.15, -0.02], "900 K": [-0.63, -0.45, -0.27, -0.09]}, "conductivity_mass_in_electron_masses": {"300 K": [6.1, 6.1, 6.2, 7.3], "600 K": [11, 11, 11, 12], "900 K": [16, 16, 16, 18]}, "seebeck_mass_in_electron_masses": {"300 K": [6.0, 6.0, 6.0, 5.3], "600 K": [4.9, 4.9, 4.9, 4.6], "900 K": [4.4, 4.4, 4.4, 4.2]}, "highest_power_factor_over_relaxation_time_1e10_W_per_m_K2_s": {"300 K": 7.9, "600 K": 8.7, "900 K": 8.5}, "doping_at_that_power_factor_per_cm3": {"300 K": 5e+20, "600 K": 1e+21, "900 K": 1e+21}, "seebeck_coefficient_at_that_power_factor_microvolt_per_K": {"300 K": 186, "600 K": 195, "900 K": 232}, "gap_of_these_bands_eV": 6.67}, "ground_state": {"method": "r²SCAN", "program": "dft", "energy_above_hull_meV_per_atom": 0, "magnetic_order": "none"}, "notes_on_the_results": {"notes": ["The holes are so heavy that they may hop rather than move in bands, which the calculation assumes.", "The bands are r²SCAN's, corrected by a fit to HSE06's own levels at 37 k-points. Near the edges the fit misses a point that is left out of it by about 1 meV, on average.", "The bands have a gap of 6.67 eV, against a gap of 5.64 eV in r²SCAN with spin–orbit coupling.", "The sums count the calculated bands' states within 1.2 eV of the band edges, with BoltzTraP2's limit on the Fermi function's argument (fd._FD_XMAX) set to 60. For the second set, our script finds the mean squared velocity at each energy in bins of 0.005 meV, on up to eight randomly shifted k-meshes.", "BoltzTraP2 interpolated the bands from 357 k-points that symmetry leaves distinct, and misses further points near the edges by about 1 meV. The crystal's lattice planes lie up to 12.2 Å apart, so each k-point near a band edge was put on a line of 12 across the zone, at right angles to those planes. As a check, the sums were repeated with lines of half as many, and with a Fourier series that is smoother from one line to the next, each time with other random shifts. That changes the given tables of Seebeck coefficients and conductivities by 5% or less, with a coefficient's size taken as at least 86 μV/K and at most 500. Any that it changes by over 5%, or doesn't give, is null, as is an axis's coefficient wherever its conductivity is. So is any mass or power factor that rests on one, or itself changes by over 10%, or whose best doping isn't settled.", "The highest power factor is sought among the dopings of 10¹⁷ to 10²¹ per cm³ that give the coefficient the carriers' own sign, and leave the Fermi level within 0.5 eV of the gap. At 600 and 900 K it is still rising at one of those limits."]}, "run_times": {"this_property": ["r²SCAN+SOC single point with band energies, 6 runs (32 atoms, 24 k-points): from 25 s (bands at 7 k-points) to 2.1 min (bands at 46 k-points) on 16 vCPUs (AMD EPYC), summing to 5.6 min.", "Gaussian-process model of a hybrid's correction to the bands, 3 runs: 2 s each on 4 vCPUs (Intel Xeon), summing to 6 s.", "HSE06+SOC single point with band energies, 5 runs (32 atoms, 12 k-points, bands at 6 k-points, light settings): 76 to 98 s each on 32 vCPUs (AMD EPYC), summing to 6.9 min.", "r²SCAN+SOC single point with band energies, 4 runs (32 atoms, 24 k-points): from 2.2 min to 4.7 min (both of those: bands at 60 k-points) on 16 vCPUs (Intel Xeon), summing to 14 min.", "BoltzTraP2, band interpolation and Boltzmann transport, 3 runs (32 atoms, 22 bands): from 24 s to 26 s (both of those: 357 irreducible k-points) on 4 vCPUs (AMD EPYC), summing to 75 s.", "Together these used 9.0 vCPU-hours."]}}